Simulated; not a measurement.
{"formula": "LaSb5O12", "space_group": "R-3m", "property": "spin–orbit splittings at the band edges", "method": {"name": "r²SCAN with spin–orbit coupling", "program": "dft", "known_error": "In our tests on 11 semiconductors with no atom heavier than tellurium, r²SCAN's split-off energies were typically 5% under the measured ones (in Carrier and Wei, arXiv:cond-mat/0403409), while its gaps are usually too narrow, and its spin splittings have had only one test against measurement (Sakano et al., arXiv:1205.3005)."}, "notes": ["The bands, and so the gap, were made self-consistent with spin–orbit coupling, with no atom moved.", "The crystal has an inversion, which with time reversal keeps every level twofold, so no band's spins are split.", "Coordinates of k are in the reciprocal axes of the conventional cell.", "The remaining notes are on the crystal's structure and ground state.", "The gap in r²SCAN is typically 20 to 30% too narrow, by our tests."], "values": {"r²SCAN_gap_without_the_coupling_eV": 3.91, "r²SCAN_gap_with_the_coupling_eV": 3.9, "valence_top_at": "zone-boundary point k = (0, 0.5, 1)", "conduction_bottom_at": "zone-boundary point k = (0.5, 0, 0.5)", "valence_spin_splitting_meV": 0, "valence_spin_splitting_coefficient_α_eV_Å": 0, "conduction_spin_splitting_meV": 0, "conduction_spin_splitting_coefficient_α_eV_Å": 0}, "structure": {"cell": {"a": 7.307, "c": 16.551}, "sites": [["La", "3a", 0, 0, 0], ["Sb", "6c", 0, 0, 0.3476], ["Sb", "9d", 0.5, 0, 0.5], ["O", "18h", 0.1247, 0.8753, 0.1338], ["O", "18h", 0.1317, 0.8683, 0.7167]], "relaxed_in": "r²SCAN", "starting_structure": "a measured one from the Crystallography Open Database"}, "ground_state": {"method": "r²SCAN", "program": "dft", "energy_above_hull_meV_per_atom": 0, "magnetic_order": "none"}, "notes_on_the_results": {"notes": ["Without the coupling, neither edge is a threefold level that lies clear of the other bands, so no split-off energy is given."]}, "run_times": {"this_property": ["r²SCAN+SOC single point with band energies (18 atoms, 50 k-points, with a search for the band edges): 5.9 min on 16 vCPUs (Intel Xeon)."]}}